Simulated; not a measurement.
{"formula": "Pr(HSeO3)(SeO3)", "space_group": "Pca2_1", "property": "effective masses", "method": {"name": "r²SCAN+rVV10 without spin–orbit coupling or phonons, as the bare bands' conductivity masses, averaged over each edge's carriers at 300 K", "program": "Our DFT code and BoltzTraP2 26.3.1"}, "notes": ["The layers lie in the ab plane.", "A carrier's mass is the harmonic mean over directions.", "The distance to the next band is the least at one k-point, among the states within 0.1 eV of the edge.", "A density-of-states mass gives the effective density of states at 300 K, and can lie under the conductivity mass where a band isn't parabolic.", "Real 4f levels, which are left out, can lie within the gap, and then take the place of a band edge.", "The remaining notes are on the crystal's structure and ground state.", "Pr is calculated as trivalent, with its 4f electrons held in the core, so their moment and levels are left out. Its PAW file is pslibrary's, regenerated with an added f projector that was set by agreement with VASP.", "Pr's filled 4f level can really lie above the anions' bands, and narrow the gap greatly.", "The gap in r²SCAN+rVV10 is usually too narrow, unless a real 4f level lies inside it."], "caution": "Some of these results are doubtful; see the notes after them.", "values": {"electron_mass_mₑ": 4.0, "electron_masses_by_direction_mₑ": {"along a": 3.5, "along b": 4.2, "along c": 4.4}, "electron_mass_within_layers_mₑ": 3.8, "electron_density_of_states_mass_mₑ": 3.8, "effective_density_of_conduction_states_at_300_K_per_cm3": 1.9e+20, "conduction_bottom_at": "Γ", "distance_to_the_next_conduction_band_eV": 0.0, "hole_mass_mₑ": 7.5, "hole_masses_by_direction_mₑ": {"along a": 4.8, "along b": 6.1, "along c": 39}, "hole_mass_within_layers_mₑ": 5.3, "hole_density_of_states_mass_mₑ": 5.6, "effective_density_of_valence_states_at_300_K_per_cm3": 3.3e+20, "valence_top_at": "Γ", "distance_to_the_next_valence_band_eV": 0.0}, "structure": {"cell": {"a": 8.403, "b": 7.057, "c": 18.607}, "sites": [["Pr", "4a", 0.051, 0.0785, 0], ["Pr", "4a", 0.1534, 0.5764, 0.0854], ["H", "4a", 0.0921, 0.2766, 0.8024], ["H", "4a", 0.1646, 0.2014, 0.2864], ["Se", "4a", 0.0974, 0.4302, 0.4433], ["Se", "4a", 0.1325, 0.5586, 0.7375], ["Se", "4a", 0.1699, 0.9154, 0.3461], ["Se", "4a", 0.1952, 0.0624, 0.6411], ["O", "4a", 0.0164, 0.1418, 0.6133], ["O", "4a", 0.0038, 0.1913, 0.8652], ["O", "4a", 0.0401, 0.73, 0.9726], ["O", "4a", 0.0742, 0.5971, 0.5105], ["O", "4a", 0.0872, 0.5282, 0.6503], ["O", "4a", 0.0796, 0.1178, 0.3057], ["O", "4a", 0.1714, 0.3191, 0.7638], ["O", "4a", 0.17, 0.2267, 0.113], ["O", "4a", 0.1803, 0.6311, 0.2255], ["O", "4a", 0.2072, 0.992, 0.4296], ["O", "4a", 0.2187, 0.9023, 0.5709], ["O", "4a", 0.2241, 0.356, 0.9733]], "relaxed_in": "r²SCAN+rVV10", "starting_structure": "a calculated one from the Materials Project"}, "ground_state": {"method": "r²SCAN+rVV10", "program": "our DFT code", "energy_above_hull_meV_per_atom": 0, "magnetic_order_without_4f_moments": "none"}, "notes_on_the_results": {"on_the_method": {"known_error": "We have no test on bands as narrow as its electrons' and holes', whose masses depend strongly on the functional, and whose real carriers often hop as small polarons."}}, "run_times": {"this_property": ["Our DFT code, r²SCAN+rVV10 single point with band energies, 5 runs (80 atoms, 12 k-points): from 76 s (bands at 18 k-points) to 16 min (bands at 320 k-points) on 16 vCPUs, summing to 36 min.", "BoltzTraP2, band interpolation and Boltzmann transport (80 atoms, 14 bands, 204 irreducible k-points): 4 s on 4 vCPUs (AMD EPYC).", "Together these used 9.7 vCPU-hours."]}}